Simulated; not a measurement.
{"formula": "YMn2Al10", "space_group": "Cmcm", "property": "electric field gradients and quadrupole couplings", "method": {"name": "r²SCAN", "program": "dft", "known_error": "In our tests on 74 crystals, none a known magnet or with a U, 83 quadrupole couplings lay typically 10% from the measured ones, but small ones can be far off, and in four salts with nearly degenerate d orbitals Fe's Mössbauer splittings were mostly 1.6 to 3 times too large."}, "notes": ["The gradients are for atoms at rest. Vzz is the tensor's principal value of largest size. A coupling is the size of eQVzz/h, for the isotope's tabulated quadrupole moment Q (Stone, IAEA, INDC(NDS)-0833, 2021). A site's number counts its element's sites in the structure's order.", "The gradients are those of the magnetic state, whose order, uneven filling of the orbitals or slight distortion can give a site a gradient or an asymmetry that the structure's symmetry forbids. Where it makes a site's atoms differ, the largest is given. An NQR line leaves out the hyperfine field of that order, which would split it.", "The remaining notes are on the crystal's structure and ground state.", "r²SCAN can give a metal moments that are too large, or that the real one lacks, and can choose the wrong order."], "caution": "Some of these results are doubtful; see the notes after them.", "values": {"sites": {"Y": {"Vzz_1e21_V_per_m2": 0.71, "asymmetry": 0.69}, "Mn": {"Vzz_1e21_V_per_m2": -1.14, "asymmetry": 0.78, "isotope": "55Mn", "quadrupole_coupling_size_MHz": 9.11, "highest_NQR_line_MHz": 2.5}, "Al1": {"Vzz_1e21_V_per_m2": -3.14, "asymmetry": 0.05, "Vzz_axis": "along b (towards a neighbouring Mn)", "isotope": "27Al", "quadrupole_coupling_size_MHz": 11.1, "highest_NQR_line_MHz": 3.34}, "Al2": {"Vzz_1e21_V_per_m2": 2.28, "asymmetry": 0.24, "Vzz_axis": "at 66° to its shortest bond (to Al)", "isotope": "27Al", "quadrupole_coupling_size_MHz": 8.08, "highest_NQR_line_MHz": 2.4}, "Al3": {"Vzz_1e21_V_per_m2": 3.1, "asymmetry": 0.14, "Vzz_axis": "at 47° to its shortest bond (to Al)", "isotope": "27Al", "quadrupole_coupling_size_MHz": 11.0, "highest_NQR_line_MHz": 3.28}, "Al4": {"Vzz_1e21_V_per_m2": 0.43, "asymmetry": 0.11, "Vzz_axis": "towards a neighbouring Al", "isotope": "27Al", "quadrupole_coupling_size_MHz": 1.52, "highest_NQR_line_MHz": 0.456}, "Al5": {"Vzz_1e21_V_per_m2": 2.59, "asymmetry": 0.69, "Vzz_axis": "along a", "isotope": "27Al", "quadrupole_coupling_size_MHz": 9.17, "highest_NQR_line_MHz": 2.55}}}, "structure": {"cell": {"a": 8.996, "b": 10.251, "c": 9.076}, "sites": [["Y", "4c", 0, 0.1273, 0.25], ["Mn", "8d", 0.25, 0.25, 0], ["Al", "8e", 0.2284, 0, 0], ["Al", "8f", 0, 0.1552, 0.5977], ["Al", "8f", 0, 0.3758, 0.0431], ["Al", "8g", 0.1522, 0.629, 0.25], ["Al", "8g", 0.23, 0.3644, 0.25]], "relaxed_in": "r²SCAN", "starting_structure": "a calculated one from the Alexandria database"}, "ground_state": {"method": "r²SCAN", "program": "dft", "energy_above_hull_meV_per_atom": 0, "magnetic_order": "antiferromagnetic"}, "notes_on_the_results": {"notes": ["By Löwdin's projections, Al1's p orbital along the axis of Vzz holds 0.85 electrons, and the two across it 0.69 each on average; Al3's p orbital along the axis of Vzz holds 0.62 electrons, and the two across it 0.79 each on average; Al5's p orbital along the axis of Vzz holds 0.67 electrons, and the two across it 0.80 each on average. These counts move charge from anions to cations, so they compare only between sites with like neighbours, and to about 0.03 electron. In our tests an imbalance of under 0.2 electron followed the gradient poorly.", "At Y and Mn, a coarser mesh of k-points may change the gradient by up to a quarter, or by 0.04 × 10²¹ V/m² where it is small."]}, "run_times": {"this_property": ["r²SCAN single point with electric field gradients, 2 runs (52 atoms, spin-polarised): 74 s (72 k-points) and 1.9 min (128 k-points) on 16 vCPUs (AMD EPYC).", "r²SCAN single point (52 atoms, 120 k-points, spin-polarised): 2.5 min on 16 vCPUs (AMD EPYC).", "Together these used 91 vCPU-minutes."]}}